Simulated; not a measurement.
{"step": "SiH3Cl* → SiH3* + Cl*", "covered_by": "iPr-dad*, 1 in the cell, or 0.6 a nm²", "abbreviations": {"iPr-dad": "1,4-diisopropyl-1,4-diazabutadiene, C8H16N2"}, "face": "NiSi(111)", "about": "Part of a network of reactions for the thermal atomic layer deposition of NiSi on itself. The slab was cut from the crystal at rev-vdW-DF2's lattice (a = 5.156, b = 3.364, c = 5.600 Å), and is 8.2 Å thick, with its lowest 57% of atoms held and Ni and Si outermost. In rev-vdW-DF2 it had the lowest surface energy, by only 1 to 3%, of 39 endings of 9 low-index faces that aren't polar, each in its smallest cell, at chemical potentials midway between those of the film's equilibria with its two neighbouring solids. In rev-vdW-DF2's tests of this slab with Cl, CO and an adatom, a finer k-mesh than the energies' moved an energy of adsorption by up to 0.01 eV (0.8%), a wider cell (where the site was the same) by 0.009 eV (0.7%), and more held layers by 0.03 eV (2.3%), where the percentages are of those energies' mean size.", "method": "Plane-wave PAW DFT in our DFT code. rev-vdW-DF2 made the structures and vibrations, from starts that learned potentials proposed, and r²SCAN+rVV10, optB88-vdW and RPBE are single points on those structures. optB88-vdW is close kin to rev-vdW-DF2, so their agreement shows little. RPBE has no dispersion, so it binds large fragments too weakly, to the slab and to each other. A star marks what is adsorbed. Energies are electronic, with no zero-point energy unless they say so. PET-MAD ran with D3 dispersion. The slab is Ni56Si64, with its lowest 68 atoms held, in a cell of 1.54 nm² by 25 Å, with a dipole correction. Its k-mesh is 2×2 shifted for structures and 3×3 shifted for energies, which are extrapolated from a Gaussian smearing of 0.2 eV. Each energy had a search for lower electronic states. rev-vdW-DF2's also tested for a magnet, and the other methods have spin only where it found one. In a bond or a structure the slab's atoms are marked (s) and the layer's (l), and z is from the slab's highest atom under the layer alone. Atoms count as bonded within 1.22 times the sum of their covalent radii plus 0.1 Å, and hollows of different stacking aren't told apart. Wavenumbers are with the slab held still, so by the reduced mass the stretch of a bond to one of its atoms is too low, by up to about half where that atom is much the lighter. The layer is held still too, so the stretch of a heavy atom's bond to one of its light atoms can be several times too low. The layer's copies are spectators, and whatever the equation names is added to them. Every structure has that same count, which stay whole on the slab but are arranged anew, and its energy is taken against the layer alone, as its own search arranged it, which needn't be the lowest way. What is added can squeeze the spectators into the rest of a small cell, which can cost more than on a wide face at this coverage. Only a metal atom that is added, bare or in a complex, may bond to spectators, and not if one of its ligands is their like. Any other bond to one counts as another species, and so as another step. Whether such a layer would form, or last at a process's temperature, isn't tested here. Each reactant and product is at its lowest found, in a cell of its own with the whole layer. But SiH3Cl* was sought by landing the free molecule, so a lower form may lie behind a barrier. A path may pass through such a form, and the values still count from the given one.", "the_layer_alone_in_rev-vdW-DF2": {"copies_by_their_bonds": {"C to 1 Si; N to 1 Si (×2)": 1}}, "search": "The learned potential PET-MAD began 18 scans and 40 guesses with the bonds half made, tried tops in 80 further arrangements of the spectators, and refined the lowest. DFT tried 2 of its lowest paths, and a lower one may exist. Moves between sites, of the spectators too, are taken to be faster than the step.", "known_errors": ["Against 15 barriers of small molecules on Ru, Rh, Ir and NiAl, derived from measurements (three are those of functionals that match molecular beams, one of them RPBE), the mean absolute error was 0.41 eV (46% of the mean size) in rev-vdW-DF2, 0.50 (55%) in r²SCAN+rVV10, 0.35 (39%) in optB88-vdW and 0.16 (18%) in RPBE. On average rev-vdW-DF2 put the 7 from the gas 0.56 eV (77%) too low, the 5 splittings on the surface 0.29 eV (31%) too low and the 3 recombinations 0.28 eV (22%) too high. In rev-vdW-DF2, 29 differences between them of over 0.2 eV (0.87 on average) were 58% off, and 86% had the right sign. So rev-vdW-DF2 missed our pass mark (0.2 eV and 25%, with differences under 50% off and 85% right in sign). RPBE met it. Trends between faces are barely tested. No measured case had a halogen, a precursor or a large ligand, or was on Mo or a silicide.", "That check is of clean faces. Among spectators only two values were checked, water's binding among O on Ru and CO's barrier to burning among O on Rh (with 0.44 of a layer, against the measured 0.5), and the mean absolute error was 0.18 eV (20% of the mean size) in rev-vdW-DF2, 0.33 (37%) in r²SCAN+rVV10, 0.18 (21%) in optB88-vdW and 0.27 (30%) in RPBE. These are too few for a pass.", "A lower arrangement may exist. A fragment that is no step's reactant has seldom had such a start.", "Of 161 random states and tops on covered faces, a search twice as long from another seed found one lower by over 0.1 eV for 29 (18%), by 1.12 eV at most, and only a higher one for 25. It found one for 1 of the 2 that had none.", "In 14 random cases with no spin in the narrower cells, VASP's r²SCAN+rVV10 gave the saddles' heights over their two ends within 0.008 eV of this program's on average (1.0% of their mean size), and 0.04 eV at worst."], "outcome": "The top is a saddle that was converged on DFT's forces, with a negative curvature along its mode. DFT relaxations from its two sides gave the structures before and after it. Those could stop at 0.05 eV/Å, so either may be a shelf and no true minimum. The saddle's mode hardly changes the reacting Si–Cl distance, so it's mainly another motion, such as a turn, a slide or an approach to the slab.", "top_above_the_reactants_eV": {"covered": {"rev-vdW-DF2": 0.15, "r²SCAN+rVV10": 0.11, "optB88-vdW": 0.22, "RPBE": 0.26, "range": "0.15 eV, 81% of their mean size (0.11 eV without RPBE)"}, "clean": {"r²SCAN+rVV10": 0.44, "optB88-vdW": 0.55, "RPBE": 0.61}}, "top_above_the_free_molecule_eV": {"covered": {"rev-vdW-DF2": -0.24, "r²SCAN+rVV10": -0.27, "optB88-vdW": -0.24, "RPBE": 0.35, "range": "0.62 eV, 225% of their mean size (0.03 eV without RPBE)", "signs": "differ, but only by RPBE's"}, "clean": {"r²SCAN+rVV10": 0.08, "optB88-vdW": 0.14, "RPBE": 0.79}}, "top_above_the_products_eV": {"covered": {"rev-vdW-DF2": 1.55, "r²SCAN+rVV10": 1.72, "optB88-vdW": 1.61, "RPBE": 1.5, "range": "0.22 eV, 14% of their mean size (0.17 eV without RPBE)"}, "clean": {"r²SCAN+rVV10": 1.97, "optB88-vdW": 1.85, "RPBE": 1.88}}, "reaction_energy_eV": {"covered": {"rev-vdW-DF2": -1.41, "r²SCAN+rVV10": -1.61, "optB88-vdW": -1.39, "RPBE": -1.24, "range": "0.37 eV, 26% of their mean size (0.22 eV without RPBE)", "signs": "agree"}, "clean": {"rev-vdW-DF2": -1.33, "r²SCAN+rVV10": -1.53, "optB88-vdW": -1.3, "RPBE": -1.27}}, "rise_of_the_top_from_the_clean_face_eV": {"r²SCAN+rVV10": -0.35, "RPBE": -0.44, "signs": "agree"}, "rates": {"about": "By transition-state theory, at kT/h over the highest in free energy of the top and the two sides, with no tunnelling, diffusion or count of equivalent paths. Where two fragments meet, a constant is per site, and is to be multiplied by both coverages. The adsorbate's atoms vibrate harmonically on a rigid slab, with imaginary modes and those under 50 cm⁻¹ raised to that, which understates the entropy of what is loosely bound. They leave out the layer's own vibrations and the entropy of its arrangements.", "°C": [200, 300, 400], "forward": {"rev-vdW-DF2_zero_point_change_to_the_top_eV": -0.01, "rev-vdW-DF2_prefactor_over_the_top_at_300_°C_per_s": "3.0e+11", "log10_rate_constant_per_s": {"rev-vdW-DF2": [10.0, 10.3, 10.4], "r²SCAN+rVV10": [10.4, 10.6, 10.7], "optB88-vdW": [9.2, 9.6, 9.9], "RPBE": [8.9, 9.3, 9.6], "range": [1.5, 1.3, 1.1], "range_without_RPBE": [1.2, 1.0, 0.8]}}, "backward": {"rev-vdW-DF2_zero_point_change_to_the_top_eV": 0.02, "rev-vdW-DF2_prefactor_over_the_top_at_300_°C_per_s": "1.3e+12", "log10_rate_constant_per_s": {"rev-vdW-DF2": [-4.6, -1.7, 0.3], "r²SCAN+rVV10": [-6.4, -3.2, -0.9], "optB88-vdW": [-5.2, -2.2, -0.1], "RPBE": [-4.0, -1.2, 0.8], "range": [2.4, 2.0, 1.7], "range_without_RPBE": [1.8, 1.5, 1.2]}}, "from_the_gas": {"about": "Of an ideal gas that is trapped at every collision, and then either leaves or takes this step, on 15 sites a nm². It assumes a free way to where the path begins, which may be a ready hole in the layer, so the real chance may be orders of magnitude lower.", "collisions_per_site_and_s_at_10_Pa": [9900.0, 9000.0, 8300.0], "log10_chance_per_collision_if_the_way_in_is_free": {"rev-vdW-DF2": [-1.4, -1.7, -1.9], "r²SCAN+rVV10": [-1.1, -1.4, -1.6], "optB88-vdW": [-1.4, -1.7, -1.9], "RPBE": [-7.7, -6.8, -6.2], "range": [6.6, 5.4, 4.6], "range_without_RPBE": [0.3, 0.3, 0.3]}}}, "in_rev-vdW-DF2": {"apart": {"SiH3Cl*": "it lies clear of the slab", "Cl*": "Cl to 1 Si", "SiH3*": "Si to 1 Si"}, "along_the_path": {"before": {"eV_against_the_top_on_the_structures_mesh": -0.11, "parting_Si1–Cl5_Å": 2.09, "bonded": "it lies clear of the slab"}, "top": {"eV_against_the_top_on_the_structures_mesh": 0.0, "parting_Si1–Cl5_Å": 2.12, "bonded": "Si to 1 Ni; H to 1 Ni"}, "after": {"eV_against_the_top_on_the_structures_mesh": -0.77, "parting_Si1–Cl5_Å": 3.43, "bonded": "Si to 1 Ni and 1 Si; H to 1 Ni and 1 Si; Cl to 1 Si"}}, "at_the_top": {"bonds_to_the_slab_Å": {"Si1–Ni(s)": [2.65], "H3–Ni(s)": [1.62]}, "own_bonds_Å": {"Si1–H2": 1.49, "Si1–H3": 1.57, "Si1–H4": 1.49, "Si1–Cl5": 2.12}, "bader_charge_e": -0.1, "bader_charges_e": {"Si1": 2.52, "H2": -0.65, "H3": -0.57, "H4": -0.64, "Cl5": -0.76}, "work_function_eV": {"the_layer_alone": 3.88, "with_it": 4.17}, "wavenumbers_cm-1": "35i 28 43 99 173 292 434 572 687 756 840 1318 1622 2148 2173", "to_the_nearest_spectators_Å": ["Si1–H(l) 3.51"], "structure_Å": "Si1 0.00 0.00 2.43; H2 -0.42 1.32 2.98; H3 -1.13 -0.50 1.46; H4 1.47 -0.15 2.26; Cl5 -0.46 -1.42 3.93; Ni(s) -0.70 -0.35 -0.10; H(l) 2.27 2.65 2.09"}}, "notes": ["Some of the clean face's values are from a cell of another width.", "Past the top further bonds part, to give SiH2* + Cl* + H*, so the path doesn't end at the equation's products."], "doubts": ["Some of these results are doubtful; see the notes after them."], "notes_on_the_results": {"doubts": ["In rev-vdW-DF2 2 of 5 starts of SiH3Cl* didn't stay as they were. The lowest of those became SiH2Cl* + H*, 0.31 eV below the given state, which may be short-lived."]}, "run_times": ["a search for a fragment's layers with the learned potential PET-MAD (276 atoms): 7,691 s on 16 vCPUs (AMD EPYC).", "anneals by molecular dynamics, and relaxations with a learned potential, and not DFT (146 atoms): 81 s on one shared H100.", "relaxations with a learned potential, and not DFT (146 atoms): 2 s on one shared H100.", "rev-vdW-DF2 relaxation of a slab in our DFT code, 4 runs (146 atoms): 213 to 655 s each on 16 vCPUs (AMD EPYC).", "rev-vdW-DF2 single point on a slab in our DFT code, with a search for lower electronic states, 4 runs (146 to 151 atoms): 151 to 1,081 s each on 16 vCPUs (AMD EPYC, Intel Xeon).", "a search for a fragment's poses with the learned potential PET-MAD (125 atoms): 343 s on 16 vCPUs (AMD EPYC).", "a search for a step's saddles with the learned potential PET-MAD, 2 runs (125 to 151 atoms): 2,229 to 4,328 s each on 16 vCPUs (AMD EPYC, Intel Xeon).", "a search for a fragment's poses among spectators with the learned potential PET-MAD (151 atoms): 1,150 s on 16 vCPUs (AMD EPYC).", "rev-vdW-DF2 search for a saddle and its ends in our DFT code, with the learned potential PET-MAD choosing the steps (151 atoms): 5,882 s on 16 vCPUs (AMD EPYC).", "r²SCAN+rVV10 single point on a slab in our DFT code, with a search for lower electronic states, 2 runs (146 to 151 atoms): 288 to 960 s each on 16 vCPUs (AMD EPYC, Intel Xeon).", "optB88-vdW single point on a slab in our DFT code, with a search for lower electronic states, 2 runs (146 to 151 atoms): 93 to 265 s each on 16 vCPUs (AMD EPYC, Intel Xeon).", "RPBE single point on a slab in our DFT code, with a search for lower electronic states, 2 runs (146 to 151 atoms): 93 to 98 s each on 16 vCPUs (AMD EPYC, Intel Xeon).", "rev-vdW-DF2 force constants of an adsorbate by finite differences in our DFT code (151 atoms): 774 s on 16 vCPUs (AMD EPYC)."]}